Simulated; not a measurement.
{"material": "InBi on Si(110)", "family": "metallic compounds on silicon and germanium", "design": {"semiconductor": "Si", "face": "(110)", "contact": "InBi"}, "name": "InBi on Si(110)", "semiconductor": "Si", "semiconductor_face": "(110)", "contact": "InBi", "contact_structure": "relaxed from COD 9008957", "contact_space_group": "P4/nmm", "spin": "none, so any magnetic order is left out", "terminating_element": null, "segregated_element": null, "method": "Periodic cells of alternating semiconductor and contact, each with two interfaces and its own orientation of the contact, which takes the strain. The learned potential PET-MAD chose each cell's endings and arrangement. Our DFT code then relaxed all but the semiconductor's middle in r²SCAN (PAW, 480 eV). A barrier joins r²SCAN's Fermi level to the bulk's HSE06 band edges through the electrostatic potential in that middle, with spin–orbit coupling in the valence edge. It and the interface energy are means of the cell's two interfaces. The interface energy is against the bulk semiconductor and the strained contact, whose strain energy is the learned potential's, at the chemical potentials given, which are in the middle of any range that is left free, and against the pure element for any added atoms. That with no reservoir has each cell at the potentials that favour it least, of those that the two crystals allow. A relaxation has settled once its forces are under 0.12 eV/Å and the next step promises under 0.03 eV, or once they are under 0.35 eV/Å and two steps have gained under 0.03 eV.", "check_against_measurements": {"summary": "This method failed its comparison with measurements on such contacts. Against published barriers of 12 compound contacts on Si and Ge, half of them sputtered nitrides and most with one reading, it was 0.30 eV off (root mean square). The difference between two contacts was 0.36 eV off, which is worse than the 0.26 eV of predicting none, and had the right sign in only 7 of 18 pairs that differ by 0.2 eV or more. Three of the nitrides, including the worst miss, had an amorphous layer at the interface, which the calculation lacks, but it fails without them too. SiGe and interface energies are unchecked. So these values are this method's, and aren't known to be a real contact's.", "properties": {}}, "notes": ["every interface is clean and at 0 K; the search lets the outer 3 to 4 Å of each crystal mix, which for a reactive metal can take up most or all of the contact, as that may be only 11 Å thick", "the search is short and can miss the lowest arrangement, and the barriers have no image lowering or band bending", "the k-mesh is shifted to leave out the zone's centre, so states at a band's very edge aren't sampled; a negative barrier means that the Fermi level lies in the band, and its size is rough", "VASP supplied the band edges' small steps from the k-mesh to the true extrema, and the spin–orbit shift"], "electron_barrier_eV": 0.7, "hole_barrier_eV": 0.41, "hse06_band_gap_eV": 1.12, "interface_energy_J_per_m2": 0.72, "interface_energy_with_no_reservoir_J_per_m2": 0.72, "values_are": "means over the cells", "cells_without_a_result": 0, "barrier_standard_error_eV": 0.1, "barrier_standard_error_is": "from the 0.14 eV by which such a contact's cells usually scatter", "chemical_potentials_against_the_elements_eV": {"Si": 0.0, "In": -0.03, "Bi": -0.03}, "cells": [{"contact_face": "(100)", "contact_strains_percent": [5.5, 1.8], "area_angstrom2": 83.7, "formula": "Bi22In22Si112", "electron_barrier_eV": 0.7, "hole_barrier_eV": 0.42, "interface_energy_J_per_m2": 0.64, "k_mesh": [6, 2, 1], "largest_force_eV_per_angstrom": 0.078, "relaxation_settled": true, "thickest_mixed_layer_angstrom": 0.0, "contact_atoms": 44, "contact_atoms_over_3.6_angstrom_from_the_semiconductors": 30, "structure_from_the_learned_potential": {"lattice_angstrom": [[0.0, 5.44, 0.0], [-15.386, 0.0, 0.0], [0.712, 2.519, 43.898]], "species": ["In", "Bi", "Bi", "In", "In", "Bi", "Bi", "Bi", "Bi", "In", "In", "In", "Bi", "Si", "Si", "Si", "Si", "Si", "Si", "Si", "Si", "Si", "Si", "Si", "Si", "Si", "Si", "Si", "Si", "Si", "Si", "Si", "Si", "Si", "Si", "Si", "Si", "Si", "Si", "Si", "Si", "Si", "Si", "Si", "Si", "Si", "Si", "Si", "Si", "Si", "Si", "Si", "Si", "Si", "Si", "Si", "Si", "Si", "Si", "Si", "Si", "Si", "Si", "Si", "Si", "Si", "Si", "Si", "Si", "Si", "Si", "Si", "Si", "Si", "Si", "Si", "Si", "Si", "Si", "Si", "Si", "Si", "Si", "Si", "Si", "Si", "Si", "Si", "Si", "Si", "Si", "Si", "Si", "Si", "Si", "Si", "Si", "Si", "Si", "Si", "Si", "Si", "Si", "Si", "Si", "Si", "Si", "Si", "Si", "Si", "Si", "Si", "Si", "Si", "Si", "Si", "Si", "Si", "Si", "Si", "Si", "Si", "Si", "Si", "Si", "Bi", "In", "In", "In", "Bi", "In", "Bi", "In", "Bi", "Bi", "In", "In", "Bi", "In", "In", "In", "Bi", "Bi", "Bi", "Bi", "Bi", "Bi", "In", "In", "In", "In", "In", "In", "Bi", "Bi", "Bi"], "cartesian_positions_angstrom": [[-14.483, 4.724, -16.961], [-1.85, 3.489, -16.275], [-11.74, 3.676, -16.346], [-9.42, 5.561, -16.719], [-4.337, 5.28, -16.372], [-6.996, 3.778, -16.43], [-9.506, 2.017, -14.19], [-5.32, 2.023, -14.091], [-13.827, 1.856, -14.187], [-0.175, 4.897, -14.034], [-11.604, 5.403, -13.88], [-7.41, -0.052, -13.889], [-2.788, 0.694, -13.154], [-11.568, 4.066, -11.622], [-7.662, 4.14, -11.594], [-9.594, 2.784, -11.588], [-13.491, 2.68, -11.608], [-5.679, 2.898, -11.543], [-0.065, 3.948, -11.559], [-2.012, 2.639, -11.384], [-3.726, 4.224, -11.39], [-9.613, 1.359, -9.702], [-5.726, 1.426, -9.657], [-13.472, 1.304, -9.695], [-7.658, 0.054, -9.671], [-11.534, 5.414, -9.686], [-0.026, 5.394, -9.657], [-1.908, 1.354, -9.462], [-3.832, 0.049, -9.459], [-13.454, 2.689, -7.75], [-9.608, 2.723, -7.753], [-7.692, 4.115, -7.733], [-11.536, 4.073, -7.738], [-5.783, 2.74, -7.695], [-15.356, 4.079, -7.697], [-1.901, 2.749, -7.606], [-3.853, 4.073, -7.612], [-13.443, 1.366, -5.788], [-9.617, 1.373, -5.799], [-5.787, 1.365, -5.776], [-1.908, 1.347, -5.737], [-11.532, -0.011, -5.794], [-7.705, 0.0, -5.78], [-3.854, 0.02, -5.734], [0.025, 0.001, -5.772], [-11.539, 4.08, -3.846], [-7.693, 4.08, -3.846], [-3.846, 4.08, -3.846], [0.0, 4.08, -3.846], [-9.616, 2.72, -3.846], [-5.77, 2.72, -3.846], [-1.923, 2.72, -3.846], [-13.462, 2.72, -3.846], [-9.616, 1.36, -1.923], [-5.77, 1.36, -1.923], [-1.923, 1.36, -1.923], [-13.462, 1.36, -1.923], [-7.693, 0.0, -1.923], [-3.846, 0.0, -1.923], [0.0, 0.0, -1.923], [-11.539, 0.0, -1.923], [-7.693, 4.08, 0.0], [-3.846, 4.08, 0.0], [0.0, 4.08, 0.0], [-11.539, 4.08, 0.0], [-5.77, 2.72, 0.0], [-1.923, 2.72, 0.0], [-13.462, 2.72, 0.0], [-9.616, 2.72, 0.0], [-5.77, 1.36, 1.923], [-1.923, 1.36, 1.923], [-13.462, 1.36, 1.923], [-9.616, 1.36, 1.923], [-3.846, 0.0, 1.923], [0.0, 0.0, 1.923], [-11.539, 0.0, 1.923], [-7.693, 0.0, 1.923], [-3.846, 4.08, 3.846], [0.0, 4.08, 3.846], [-11.539, 4.08, 3.846], [-7.693, 4.08, 3.846], [-1.923, 2.72, 3.846], [-13.462, 2.72, 3.846], [-9.616, 2.72, 3.846], [-5.77, 2.72, 3.846], [-1.932, 1.361, 5.781], [-13.476, 1.355, 5.766], [-9.61, 1.351, 5.753], [-5.764, 1.36, 5.78], [-0.014, -0.006, 5.78], [-11.546, 0.006, 5.752], [-7.684, -0.004, 5.777], [-3.848, -0.011, 5.79], [-11.549, 4.065, 7.648], [-9.61, 2.726, 7.654], [-13.483, 2.715, 7.686], [-0.019, 4.072, 7.709], [-7.681, 4.079, 7.709], [-5.768, 2.71, 7.718], [-1.936, 2.703, 7.724], [-3.853, 4.08, 7.734], [-11.554, 0.014, 9.532], [-9.608, 1.346, 9.546], [-13.484, 1.342, 9.603], [-7.689, 0.002, 9.643], [-15.395, 5.399, 9.661], [-1.931, 1.336, 9.655], [-3.866, -0.004, 9.678], [-5.782, 1.384, 9.673], [-11.542, 4.057, 11.393], [-9.629, 2.743, 11.413], [-15.378, 3.993, 11.584], [-13.428, 2.662, 11.552], [-1.937, 2.678, 11.596], [-5.813, 2.77, 11.61], [-3.855, 4.065, 11.617], [-7.745, 4.14, 11.622], [-11.456, 5.313, 13.337], [-9.75, 1.484, 13.358], [-15.368, 5.376, 13.478], [-13.408, 1.19, 13.417], [-3.882, 0.038, 13.506], [-1.905, 1.312, 13.517], [-5.811, 1.408, 13.521], [-7.786, 0.171, 13.526], [-10.616, 3.4, 15.151], [-1.729, 2.603, 15.787], [-5.999, 2.642, 15.851], [-13.193, 2.108, 15.858], [-14.926, 4.518, 16.002], [-8.077, 4.831, 16.032], [-3.869, 4.687, 16.099], [-8.429, 2.707, 18.036], [-10.589, 0.648, 17.863], [-6.128, 0.733, 18.308], [-3.74, 2.563, 18.461], [-13.761, 1.617, 18.664], [-1.341, 0.773, 18.186], [-11.09, 2.55, 20.289], [-1.007, 2.941, 20.462], [-6.279, 2.937, 20.619], [-13.625, 4.307, 20.279], [-3.654, 4.694, 20.618], [-8.906, 4.675, 20.356], [-11.259, 0.808, 22.773], [-0.957, 0.835, 22.754], [-6.069, 0.804, 22.864], [-13.801, 2.578, 22.798], [-3.509, 2.598, 22.862], [-8.704, 2.566, 22.789], [-11.216, 2.948, 25.082], [-1.127, 2.565, 25.245], [-6.079, 2.903, 25.107], [-14.014, 4.364, 25.267], [-3.486, 4.531, 25.335], [-8.595, 4.74, 24.969]]}, "structure_relaxed_in_r2scan": {"lattice_angstrom": [[0.0, 5.44, 0.0], [-15.386, 0.0, 0.0], [0.694, 2.523, 44.03]], "species": ["In", "Bi", "Bi", "In", "In", "Bi", "Bi", "Bi", "Bi", "In", "In", "In", "Bi", "Si", "Si", "Si", "Si", "Si", "Si", "Si", "Si", "Si", "Si", "Si", "Si", "Si", "Si", "Si", "Si", "Si", "Si", "Si", "Si", "Si", "Si", "Si", "Si", "Si", "Si", "Si", "Si", "Si", "Si", "Si", "Si", "Si", "Si", "Si", "Si", "Si", "Si", "Si", "Si", "Si", "Si", "Si", "Si", "Si", "Si", "Si", "Si", "Si", "Si", "Si", "Si", "Si", "Si", "Si", "Si", "Si", "Si", "Si", "Si", "Si", "Si", "Si", "Si", "Si", "Si", "Si", "Si", "Si", "Si", "Si", "Si", "Si", "Si", "Si", "Si", "Si", "Si", "Si", "Si", "Si", "Si", "Si", "Si", "Si", "Si", "Si", "Si", "Si", "Si", "Si", "Si", "Si", "Si", "Si", "Si", "Si", "Si", "Si", "Si", "Si", "Si", "Si", "Si", "Si", "Si", "Si", "Si", "Si", "Si", "Si", "Si", "Bi", "In", "In", "In", "Bi", "In", "Bi", "In", "Bi", "Bi", "In", "In", "Bi", "In", "In", "In", "Bi", "Bi", "Bi", "Bi", "Bi", "Bi", "In", "In", "In", "In", "In", "In", "Bi", "Bi", "Bi"], "cartesian_positions_angstrom": [[-14.493, 5.067, -16.834], [-1.768, 3.542, -16.281], [-11.889, 3.654, -16.403], [-9.508, 5.512, -16.74], [-4.354, 5.153, -16.56], [-7.057, 3.785, -16.45], [-9.491, 2.028, -14.204], [-5.302, 2.021, -14.096], [-13.847, 1.874, -14.15], [-0.165, 4.88, -13.957], [-11.603, 5.408, -13.908], [-7.388, -0.029, -13.873], [-2.78, 0.68, -13.171], [-11.562, 4.054, -11.64], [-7.665, 4.131, -11.601], [-9.592, 2.767, -11.591], [-13.484, 2.67, -11.566], [-5.682, 2.888, -11.554], [-0.06, 3.927, -11.518], [-2.018, 2.625, -11.38], [-3.73, 4.215, -11.403], [-9.614, 1.35, -9.699], [-5.724, 1.421, -9.662], [-13.473, 1.287, -9.667], [-7.655, 0.049, -9.677], [-11.534, 5.402, -9.691], [-0.038, 5.394, -9.64], [-1.922, 1.347, -9.457], [-3.836, 0.034, -9.464], [-13.455, 2.687, -7.742], [-9.606, 2.72, -7.755], [-7.691, 4.111, -7.74], [-11.536, 4.065, -7.743], [-5.786, 2.732, -7.699], [-15.361, 4.071, -7.691], [-1.905, 2.744, -7.603], [-3.858, 4.063, -7.613], [-13.444, 1.364, -5.783], [-9.616, 1.371, -5.799], [-5.788, 1.362, -5.776], [-1.909, 1.343, -5.734], [-11.531, -0.014, -5.797], [-7.704, -0.005, -5.782], [-3.855, 0.017, -5.738], [0.026, -0.001, -5.771], [-11.539, 4.08, -3.846], [-7.693, 4.08, -3.846], [-3.846, 4.08, -3.846], [0.0, 4.08, -3.846], [-9.616, 2.72, -3.846], [-5.77, 2.72, -3.846], [-1.923, 2.72, -3.846], [-13.462, 2.72, -3.846], [-9.616, 1.36, -1.923], [-5.77, 1.36, -1.923], [-1.923, 1.36, -1.923], [-13.462, 1.36, -1.923], [-7.693, 0.0, -1.923], [-3.846, 0.0, -1.923], [0.0, 0.0, -1.923], [-11.539, 0.0, -1.923], [-7.693, 4.08, 0.0], [-3.846, 4.08, 0.0], [0.0, 4.08, 0.0], [-11.539, 4.08, 0.0], [-5.77, 2.72, 0.0], [-1.923, 2.72, 0.0], [-13.462, 2.72, 0.0], [-9.616, 2.72, 0.0], [-5.77, 1.36, 1.923], [-1.923, 1.36, 1.923], [-13.462, 1.36, 1.923], [-9.616, 1.36, 1.923], [-3.846, 0.0, 1.923], [0.0, 0.0, 1.923], [-11.539, 0.0, 1.923], [-7.693, 0.0, 1.923], [-3.846, 4.08, 3.846], [0.0, 4.08, 3.846], [-11.539, 4.08, 3.846], [-7.693, 4.08, 3.846], [-1.923, 2.72, 3.846], [-13.462, 2.72, 3.846], [-9.616, 2.72, 3.846], [-5.77, 2.72, 3.846], [-1.922, 1.365, 5.779], [-13.466, 1.357, 5.768], [-9.602, 1.354, 5.754], [-5.755, 1.36, 5.775], [-0.003, -0.002, 5.776], [-11.536, 0.007, 5.75], [-7.676, -0.001, 5.774], [-3.837, -0.008, 5.783], [-11.534, 4.071, 7.647], [-9.597, 2.731, 7.654], [-13.465, 2.719, 7.688], [0.002, 4.078, 7.703], [-7.667, 4.08, 7.702], [-5.751, 2.715, 7.705], [-1.916, 2.71, 7.72], [-3.837, 4.083, 7.724], [-11.527, 0.022, 9.528], [-9.583, 1.354, 9.547], [-13.453, 1.353, 9.609], [-7.664, 0.012, 9.626], [-15.361, 5.408, 9.652], [-1.898, 1.337, 9.646], [-3.834, 0.006, 9.661], [-5.757, 1.387, 9.654], [-11.495, 4.074, 11.392], [-9.586, 2.755, 11.415], [-15.338, 3.999, 11.566], [-13.382, 2.681, 11.555], [-1.888, 2.676, 11.581], [-5.773, 2.782, 11.575], [-3.805, 4.053, 11.575], [-7.707, 4.152, 11.598], [-11.404, 5.366, 13.313], [-9.689, 1.523, 13.375], [-15.325, 5.376, 13.458], [-13.373, 1.202, 13.412], [-3.819, 0.009, 13.46], [-1.863, 1.305, 13.504], [-5.735, 1.382, 13.452], [-7.733, 0.186, 13.496], [-10.558, 3.511, 15.148], [-1.696, 2.579, 15.787], [-5.751, 2.496, 15.815], [-13.048, 2.096, 15.838], [-14.868, 4.48, 15.991], [-7.793, 4.541, 15.877], [-3.801, 4.689, 16.072], [-8.631, 2.694, 18.052], [-10.999, 0.746, 17.982], [-6.324, 0.73, 18.214], [-3.785, 2.462, 18.468], [-13.909, 1.953, 18.627], [-1.291, 0.747, 18.199], [-11.226, 2.638, 20.384], [-1.082, 2.912, 20.552], [-6.36, 2.904, 20.634], [-13.748, 4.434, 20.415], [-3.768, 4.591, 20.594], [-8.927, 4.611, 20.413], [-11.358, 0.801, 22.798], [-1.02, 0.825, 22.848], [-6.182, 0.849, 22.888], [-13.867, 2.571, 22.873], [-3.596, 2.552, 22.903], [-8.798, 2.567, 22.879], [-11.3, 2.866, 25.134], [-1.072, 2.614, 25.301], [-6.17, 2.934, 25.18], [-13.988, 4.474, 25.3], [-3.502, 4.479, 25.392], [-8.744, 4.689, 25.122]]}}, {"contact_face": "(100)", "contact_strains_percent": [1.8, -1.1], "area_angstrom2": 104.6, "formula": "Bi27In28Si140", "electron_barrier_eV": 0.71, "hole_barrier_eV": 0.41, "interface_energy_J_per_m2": 0.8, "k_mesh": [6, 2, 1], "largest_force_eV_per_angstrom": 0.085, "relaxation_settled": true, "thickest_mixed_layer_angstrom": 0.0, "contact_atoms": 55, "contact_atoms_over_3.6_angstrom_from_the_semiconductors": 39, "structure_from_the_learned_potential": {"lattice_angstrom": [[0.0, 5.44, 0.0], [-19.232, 0.0, 0.0], [-1.684, 2.778, 44.121]], "species": ["Bi", "Bi", "In", "Bi", "In", "Bi", "In", "In", "Bi", "Bi", "Bi", "Bi", "In", "In", "In", "In", "Si", "Si", "Si", "Si", "Si", "Si", "Si", "Si", "Si", "Si", "Si", "Si", "Si", "Si", "Si", "Si", "Si", "Si", "Si", "Si", "Si", "Si", "Si", "Si", "Si", "Si", "Si", "Si", "Si", "Si", "Si", "Si", "Si", "Si", "Si", "Si", "Si", "Si", "Si", "Si", "Si", "Si", "Si", "Si", "Si", "Si", "Si", "Si", "Si", "Si", "Si", "Si", "Si", "Si", "Si", "Si", "Si", "Si", "Si", "Si", "Si", "Si", "Si", "Si", "Si", "Si", "Si", "Si", "Si", "Si", "Si", "Si", "Si", "Si", "Si", "Si", "Si", "Si", "Si", "Si", "Si", "Si", "Si", "Si", "Si", "Si", "Si", "Si", "Si", "Si", "Si", "Si", "Si", "Si", "Si", "Si", "Si", "Si", "Si", "Si", "Si", "Si", "Si", "Si", "Si", "Si", "Si", "Si", "Si", "Si", "Si", "Si", "Si", "Si", "Si", "Si", "Si", "Si", "Si", "Si", "Si", "Si", "Si", "Si", "Si", "Si", "Si", "Si", "Si", "Si", "Si", "Si", "Si", "Si", "Si", "Si", "Si", "Si", "Si", "Si", "In", "In", "In", "In", "In", "Bi", "Bi", "Bi", "In", "In", "Bi", "Bi", "In", "Bi", "Bi", "In", "In", "In", "In", "Bi", "Bi", "Bi", "Bi", "Bi", "Bi", "Bi", "Bi", "In", "In", "In", "In", "In", "In", "In", "In", "Bi", "Bi", "Bi", "Bi"], "cartesian_positions_angstrom": [[-11.74, 0.67, -18.541], [-6.393, 0.687, -18.672], [-18.787, 2.78, -18.626], [-16.416, 0.924, -18.306], [-4.282, 2.771, -18.427], [-1.855, 0.938, -18.277], [-13.948, 2.655, -18.22], [-9.004, 4.998, -17.475], [-4.47, 4.764, -16.109], [-9.596, 2.271, -16.008], [0.016, 4.667, -16.11], [-14.844, 4.674, -16.016], [-16.988, 2.688, -15.844], [-2.179, 2.766, -15.82], [-12.322, 3.342, -15.03], [-6.833, 3.365, -15.002], [-17.243, 1.409, -13.56], [-1.976, 1.407, -13.574], [0.015, 0.11, -13.553], [-9.598, 1.18, -13.483], [-3.94, 0.105, -13.523], [-15.252, 0.142, -13.488], [-11.559, 5.343, -13.399], [-13.297, 1.45, -13.391], [-5.901, 1.422, -13.407], [-7.653, 5.327, -13.384], [0.007, 4.109, -11.668], [-17.269, 2.776, -11.636], [-1.942, 2.761, -11.639], [-15.323, 4.121, -11.608], [-3.883, 4.111, -11.62], [-9.602, 2.652, -11.57], [-13.417, 2.739, -11.461], [-11.491, 4.06, -11.457], [-5.784, 2.722, -11.473], [-7.708, 4.05, -11.448], [-19.224, 0.022, -9.708], [-17.299, 1.397, -9.692], [-1.915, 1.392, -9.692], [-15.384, 5.454, -9.652], [-3.828, 5.445, -9.659], [-9.604, 1.354, -9.598], [-13.452, 1.353, -9.578], [-5.757, 1.346, -9.582], [-11.518, 5.439, -9.563], [-7.692, 5.434, -9.559], [-19.225, 4.104, -7.751], [-17.313, 2.725, -7.734], [-1.906, 2.723, -7.735], [-15.393, 4.087, -7.718], [-3.825, 4.084, -7.721], [-9.609, 2.724, -7.68], [-13.468, 2.725, -7.671], [-5.75, 2.721, -7.674], [-11.536, 4.074, -7.657], [-7.68, 4.072, -7.653], [-13.471, 1.358, -5.76], [-9.612, 1.357, -5.765], [-5.751, 1.357, -5.76], [-1.911, 1.371, -5.79], [-17.313, 1.372, -5.791], [-11.541, 0.007, -5.754], [-7.683, 0.007, -5.753], [-3.829, -0.003, -5.782], [0.003, -0.003, -5.792], [-15.396, -0.001, -5.78], [-11.539, 4.08, -3.846], [-7.693, 4.08, -3.846], [-3.846, 4.08, -3.846], [0.0, 4.08, -3.846], [-15.386, 4.08, -3.846], [-9.616, 2.72, -3.846], [-5.77, 2.72, -3.846], [-1.923, 2.72, -3.846], [-17.309, 2.72, -3.846], [-13.462, 2.72, -3.846], [-9.616, 1.36, -1.923], [-5.77, 1.36, -1.923], [-1.923, 1.36, -1.923], [-17.309, 1.36, -1.923], [-13.462, 1.36, -1.923], [-7.693, 0.0, -1.923], [-3.846, 0.0, -1.923], [-19.232, 0.0, -1.923], [-15.386, 0.0, -1.923], [-11.539, 0.0, -1.923], [-7.693, 4.08, 0.0], [-3.846, 4.08, 0.0], [0.0, 4.08, 0.0], [-15.386, 4.08, 0.0], [-11.539, 4.08, 0.0], [-5.77, 2.72, 0.0], [-1.923, 2.72, 0.0], [-17.309, 2.72, 0.0], [-13.462, 2.72, 0.0], [-9.616, 2.72, 0.0], [-5.77, 1.36, 1.923], [-1.923, 1.36, 1.923], [-17.309, 1.36, 1.923], [-13.462, 1.36, 1.923], [-9.616, 1.36, 1.923], [-3.846, 0.0, 1.923], [-19.232, 0.0, 1.923], [-15.386, 0.0, 1.923], [-11.539, 0.0, 1.923], [-7.693, 0.0, 1.923], [-3.846, 4.08, 3.846], [0.0, 4.08, 3.846], [-15.386, 4.08, 3.846], [-11.539, 4.08, 3.846], [-7.693, 4.08, 3.846], [-1.923, 2.72, 3.846], [-17.309, 2.72, 3.846], [-13.462, 2.72, 3.846], [-9.616, 2.72, 3.846], [-5.77, 2.72, 3.846], [-1.932, 1.363, 5.786], [-17.314, 1.351, 5.76], [-13.459, 1.364, 5.777], [-9.629, 1.36, 5.762], [-5.765, 1.357, 5.78], [-0.013, -0.003, 5.775], [-15.382, -0.0, 5.762], [-11.549, -0.005, 5.785], [-7.696, 0.007, 5.758], [-3.847, -0.013, 5.787], [-7.698, 4.069, 7.66], [-9.643, 2.736, 7.67], [-15.374, 4.061, 7.668], [-17.316, 2.724, 7.668], [-19.242, 4.071, 7.699], [-3.853, 4.075, 7.73], [-5.775, 2.711, 7.718], [-1.929, 2.697, 7.742], [-13.454, 2.701, 7.722], [-11.56, 4.099, 7.74], [-7.728, 0.008, 9.551], [-9.642, 1.363, 9.566], [-17.3, 1.347, 9.565], [-15.388, 5.44, 9.562], [-3.876, -0.005, 9.67], [-19.204, 5.399, 9.648], [-1.922, 1.302, 9.674], [-5.805, 1.363, 9.668], [-13.476, 1.375, 9.691], [-11.547, 5.429, 9.719], [-9.586, 2.625, 11.524], [-7.805, 4.133, 11.476], [-1.933, 2.726, 11.548], [-17.22, 2.638, 11.507], [-5.845, 2.821, 11.547], [-19.178, 3.955, 11.529], [-15.452, 4.171, 11.515], [-3.866, 4.088, 11.606], [-13.534, 2.818, 11.59], [-11.51, 3.997, 11.656], [-8.535, 0.681, 13.093], [-16.246, 0.696, 13.158], [-3.909, 0.001, 13.874], [-18.94, 5.294, 13.753], [-13.514, 1.599, 13.922], [-1.724, 1.973, 14.132], [-6.137, 2.06, 14.132], [-11.253, 5.159, 14.122], [-15.32, -0.003, 15.947], [-6.269, 5.252, 16.239], [-3.721, 3.619, 16.381], [-17.738, 3.592, 16.068], [-1.166, 5.154, 16.461], [-12.916, 3.482, 16.182], [-8.637, 3.409, 16.289], [-13.132, 0.12, 18.5], [-17.87, 0.018, 18.481], [-3.757, 0.328, 18.662], [-8.774, 0.002, 18.452], [-15.546, 1.988, 18.298], [-1.068, 1.947, 18.518], [-6.453, 2.08, 18.336], [-10.891, 2.134, 18.614], [-13.234, 3.613, 20.866], [-17.97, 3.655, 20.938], [-3.659, 3.622, 20.999], [-8.557, 3.527, 20.918], [-15.541, 0.234, 20.945], [-1.202, 0.013, 20.891], [-6.218, 0.063, 20.813], [-10.873, 0.122, 20.992], [-13.128, 0.024, 23.414], [-18.039, 0.192, 23.305], [-3.737, 0.16, 23.301], [-8.62, 0.083, 23.36], [-15.502, 2.028, 23.578], [-1.322, 2.083, 23.161], [-6.241, 2.078, 23.228], [-10.9, 2.055, 23.407]]}, "structure_relaxed_in_r2scan": {"lattice_angstrom": [[0.0, 5.44, 0.0], [-19.232, 0.0, 0.0], [-1.709, 2.789, 44.168]], "species": ["Bi", "Bi", "In", "Bi", "In", "Bi", "In", "In", "Bi", "Bi", "Bi", "Bi", "In", "In", "In", "In", "Si", "Si", "Si", "Si", "Si", "Si", "Si", "Si", "Si", "Si", "Si", "Si", "Si", "Si", "Si", "Si", "Si", "Si", "Si", "Si", "Si", "Si", "Si", "Si", "Si", "Si", "Si", "Si", "Si", "Si", "Si", "Si", "Si", "Si", "Si", "Si", "Si", "Si", "Si", "Si", "Si", "Si", "Si", "Si", "Si", "Si", "Si", "Si", "Si", "Si", "Si", "Si", "Si", "Si", "Si", "Si", "Si", "Si", "Si", "Si", "Si", "Si", "Si", "Si", "Si", "Si", "Si", "Si", "Si", "Si", "Si", "Si", "Si", "Si", "Si", "Si", "Si", "Si", "Si", "Si", "Si", "Si", "Si", "Si", "Si", "Si", "Si", "Si", "Si", "Si", "Si", "Si", "Si", "Si", "Si", "Si", "Si", "Si", "Si", "Si", "Si", "Si", "Si", "Si", "Si", "Si", "Si", "Si", "Si", "Si", "Si", "Si", "Si", "Si", "Si", "Si", "Si", "Si", "Si", "Si", "Si", "Si", "Si", "Si", "Si", "Si", "Si", "Si", "Si", "Si", "Si", "Si", "Si", "Si", "Si", "Si", "Si", "Si", "Si", "Si", "In", "In", "In", "In", "In", "Bi", "Bi", "Bi", "In", "In", "Bi", "Bi", "In", "Bi", "Bi", "In", "In", "In", "In", "Bi", "Bi", "Bi", "Bi", "Bi", "Bi", "Bi", "Bi", "In", "In", "In", "In", "In", "In", "In", "In", "Bi", "Bi", "Bi", "Bi"], "cartesian_positions_angstrom": [[-11.874, 0.624, -18.446], [-6.436, 0.818, -18.583], [-18.855, 2.764, -18.631], [-16.549, 0.873, -18.285], [-4.247, 2.798, -18.395], [-1.928, 0.904, -18.361], [-14.075, 2.616, -18.279], [-9.036, 4.975, -17.513], [-4.441, 4.799, -16.078], [-9.578, 2.256, -16.012], [0.053, 4.712, -16.113], [-14.792, 4.677, -16.026], [-16.971, 2.696, -15.822], [-2.143, 2.771, -15.828], [-12.283, 3.34, -15.012], [-6.789, 3.365, -15.004], [-17.244, 1.41, -13.547], [-1.962, 1.405, -13.571], [0.021, 0.109, -13.526], [-9.59, 1.168, -13.466], [-3.928, 0.118, -13.483], [-15.259, 0.143, -13.479], [-11.553, 5.341, -13.413], [-13.303, 1.445, -13.415], [-5.902, 1.416, -13.416], [-7.649, 5.313, -13.4], [0.012, 4.104, -11.649], [-17.261, 2.778, -11.625], [-1.938, 2.764, -11.633], [-15.313, 4.117, -11.602], [-3.886, 4.101, -11.606], [-9.6, 2.648, -11.569], [-13.411, 2.732, -11.471], [-11.488, 4.058, -11.461], [-5.787, 2.715, -11.473], [-7.709, 4.046, -11.45], [-19.221, 0.03, -9.701], [-17.293, 1.398, -9.687], [-1.918, 1.393, -9.69], [-15.379, 5.457, -9.652], [-3.828, 5.446, -9.654], [-9.604, 1.35, -9.599], [-13.447, 1.35, -9.581], [-5.759, 1.342, -9.581], [-11.514, 5.435, -9.565], [-7.693, 5.429, -9.56], [-19.225, 4.107, -7.749], [-17.312, 2.728, -7.731], [-1.905, 2.725, -7.733], [-15.39, 4.087, -7.72], [-3.827, 4.083, -7.72], [-9.608, 2.724, -7.682], [-13.464, 2.724, -7.675], [-5.752, 2.719, -7.676], [-11.536, 4.074, -7.659], [-7.68, 4.071, -7.655], [-13.471, 1.358, -5.762], [-9.612, 1.356, -5.766], [-5.753, 1.356, -5.761], [-1.911, 1.371, -5.791], [-17.313, 1.371, -5.79], [-11.54, 0.006, -5.755], [-7.683, 0.006, -5.754], [-3.829, -0.002, -5.782], [0.004, -0.002, -5.79], [-15.395, -0.0, -5.781], [-11.539, 4.08, -3.846], [-7.693, 4.08, -3.846], [-3.846, 4.08, -3.846], [0.0, 4.08, -3.846], [-15.386, 4.08, -3.846], [-9.616, 2.72, -3.846], [-5.77, 2.72, -3.846], [-1.923, 2.72, -3.846], [-17.309, 2.72, -3.846], [-13.462, 2.72, -3.846], [-9.616, 1.36, -1.923], [-5.77, 1.36, -1.923], [-1.923, 1.36, -1.923], [-17.309, 1.36, -1.923], [-13.462, 1.36, -1.923], [-7.693, 0.0, -1.923], [-3.846, 0.0, -1.923], [-19.232, 0.0, -1.923], [-15.386, 0.0, -1.923], [-11.539, 0.0, -1.923], [-7.693, 4.08, 0.0], [-3.846, 4.08, 0.0], [0.0, 4.08, 0.0], [-15.386, 4.08, 0.0], [-11.539, 4.08, 0.0], [-5.77, 2.72, 0.0], [-1.923, 2.72, 0.0], [-17.309, 2.72, 0.0], [-13.462, 2.72, 0.0], [-9.616, 2.72, 0.0], [-5.77, 1.36, 1.923], [-1.923, 1.36, 1.923], [-17.309, 1.36, 1.923], [-13.462, 1.36, 1.923], [-9.616, 1.36, 1.923], [-3.846, 0.0, 1.923], [-19.232, 0.0, 1.923], [-15.386, 0.0, 1.923], [-11.539, 0.0, 1.923], [-7.693, 0.0, 1.923], [-3.846, 4.08, 3.846], [0.0, 4.08, 3.846], [-15.386, 4.08, 3.846], [-11.539, 4.08, 3.846], [-7.693, 4.08, 3.846], [-1.923, 2.72, 3.846], [-17.309, 2.72, 3.846], [-13.462, 2.72, 3.846], [-9.616, 2.72, 3.846], [-5.77, 2.72, 3.846], [-1.932, 1.364, 5.783], [-17.31, 1.349, 5.759], [-13.458, 1.36, 5.776], [-9.63, 1.358, 5.764], [-5.767, 1.355, 5.778], [-0.011, 0.001, 5.771], [-15.378, -0.002, 5.76], [-11.548, -0.007, 5.787], [-7.698, 0.006, 5.757], [-3.847, -0.012, 5.784], [-7.7, 4.066, 7.657], [-9.644, 2.734, 7.672], [-15.369, 4.06, 7.663], [-17.312, 2.729, 7.66], [-19.239, 4.072, 7.69], [-3.856, 4.074, 7.725], [-5.776, 2.713, 7.711], [-1.927, 2.705, 7.731], [-13.453, 2.695, 7.722], [-11.562, 4.092, 7.74], [-7.732, 0.001, 9.549], [-9.643, 1.359, 9.569], [-17.294, 1.35, 9.553], [-15.389, 5.436, 9.554], [-3.876, 0.004, 9.651], [-19.195, 5.41, 9.623], [-1.919, 1.301, 9.649], [-5.81, 1.364, 9.656], [-13.476, 1.364, 9.688], [-11.541, 5.423, 9.716], [-9.587, 2.614, 11.536], [-7.803, 4.128, 11.483], [-1.934, 2.73, 11.512], [-17.225, 2.638, 11.5], [-5.832, 2.837, 11.521], [-19.176, 3.957, 11.492], [-15.454, 4.18, 11.519], [-3.854, 4.1, 11.584], [-13.539, 2.821, 11.578], [-11.51, 3.99, 11.651], [-8.455, 0.695, 13.07], [-16.242, 0.701, 13.128], [-3.877, 0.004, 13.848], [-18.985, 5.288, 13.716], [-13.575, 1.672, 13.932], [-1.682, 2.002, 14.109], [-6.081, 2.069, 14.123], [-11.251, 5.3, 14.048], [-15.287, 0.014, 15.947], [-6.288, 5.283, 16.249], [-3.74, 3.656, 16.335], [-17.731, 3.63, 15.943], [-1.165, 5.191, 16.489], [-12.774, 3.576, 16.085], [-8.622, 3.407, 16.307], [-13.131, 0.124, 18.498], [-17.873, 0.004, 18.447], [-3.764, 0.317, 18.624], [-8.779, -0.012, 18.497], [-15.589, 1.942, 18.359], [-1.103, 1.946, 18.563], [-6.467, 2.058, 18.364], [-10.913, 2.119, 18.641], [-13.182, 3.684, 20.937], [-17.896, 3.697, 20.915], [-3.611, 3.594, 20.893], [-8.48, 3.612, 21.004], [-15.505, 0.213, 20.95], [-1.187, -0.001, 20.913], [-6.15, 0.102, 20.882], [-10.831, 0.144, 21.028], [-13.139, 0.005, 23.542], [-18.096, 0.16, 23.356], [-3.768, 0.088, 23.26], [-8.678, 0.104, 23.417], [-15.554, 1.992, 23.58], [-1.396, 2.053, 23.206], [-6.293, 2.068, 23.399], [-10.96, 2.056, 23.478]]}}], "run_times": ["structure search with the learned potential PET-MAD, 2 runs (156 to 195 atoms): 701 to 1,002 s each on 16 vCPUs (AMD EPYC).", "r²SCAN relaxation in our DFT code, 2 runs (156 to 195 atoms): 320 to 393 s each on 16 vCPUs (AMD EPYC).", "r²SCAN single point in our DFT code (156 atoms): 447 s on 16 vCPUs (AMD EPYC).", "r²SCAN single point in our DFT code (195 atoms): 124 s on 60 vCPUs (Intel Xeon)."]}